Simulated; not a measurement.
{"formula": "GaAlN2", "space_group": "P3m1", "property": "surface energy and band edges", "of": {"face": "(1 0 -1 1)", "terminations": ["Ga, with N at 0.49 Å beneath it as cut", "Al, with N at 1.07 Å beneath it as cut"]}, "method": {"name": "r²SCAN on a slab, with HSE06 for the band edges that are marked so", "program": "dft", "known_error": "We haven't tested such a face's values against measurement."}, "notes": ["The surface stress is rough: in our test on one face of a metal, it went from 0.8 to 1.9 N/m with the mesh and the thickness.", "The cut breaks 11.0 Al–N (1.89 to 1.90 Å) and 5.5 Ga–N (1.93 Å) bonds per nm², for the two new faces together.", "The slab's two sides differ, so its energy and stress are their means, and any pair of numbers is in the order of the terminations.", "The slab is bare and stoichiometric. A learned potential (PET-OMat) chose its cut and starting positions, from which r²SCAN relaxed it, with its middle held. A reconstruction may have been missed.", "The remaining notes are on the crystal's structure and ground state.", "The gap in r²SCAN is typically 20 to 30% too narrow, by our tests."], "caution": "Some of these results are doubtful; see the notes after them.", "structure": {"cell": {"a": 3.143, "c": 5.093}, "sites": [["Ga", "1a", 0, 0, 0], ["Al", "1b", "1/3", "2/3", 0.498], ["N", "1a", 0, 0, 0.3851], ["N", "1b", "1/3", "2/3", 0.8698]], "relaxed_in": "r²SCAN", "starting_structure": "a calculated one from the Materials Project", "slab": {"atoms": 40, "thickness_A": 24.0, "surface_cell": {"a": 3.14, "b": 5.99, "gamma": 74.8}}}, "values": {"mean_surface_energy_J_per_m2": 3.32, "ionisation_energy_eV": null, "electron_affinity_eV": null, "mean_tensile_surface_stress_averaged_over_directions_N_per_m": -0.1, "outer_atoms_move_out_from_slab_middle_A": [{"Ga": -0.26}, {"Al": -0.36}]}, "ground_state": {"method": "r²SCAN", "program": "dft", "energy_above_hull_meV_per_atom": 8, "magnetic_order": "none"}, "notes_on_the_results": {"notes": ["Once relaxed, the slab seems to have an electric field inside, which tilts its levels from one face to the other. So its levels are unreliable, and aren't given as values.", "Relaxing forms new Al–N bonds of 1.99 Å in place of severed ones.", "It moves Al atoms by up to 1.1 Å, so the values are of a face that has rearranged, and may no longer end as it was cut.", "The slab has no gap, because its faces have states of their own or charge passes between them. Moments or a larger reconstruction could open a gap and lower the energy."]}, "run_times": {"this_property": ["The learned potential PET-OMat, first guess at the structure, which DFT may not use (4 atoms): 18 s on 4 vCPUs (Intel Xeon).", "The learned potential PET-OMat, screening and relaxations of candidate slabs, 4 runs (at most 128 atoms): from 28 s (1 face) to 3.0 min (12 faces) on 16 vCPUs (AMD EPYC), summing to 5.3 min.", "r²SCAN single point, 13 runs: from 3 s (4 atoms, 256 k-points) to 50 s (4 atoms, 4,860 k-points) on 4 vCPUs, summing to 4.5 min.", "r²SCAN single point, 7 runs (cell with vacuum): from 11 s (16 atoms, 324 k-points) to 6.3 min (40 atoms, 180 k-points) on 16 vCPUs, summing to 11 min.", "r²SCAN relaxation in a fixed cell, 2 runs (cell with vacuum, 5 steps): 38 s (24 atoms, 24 k-points) and 38 s (28 atoms, 12 k-points) on 4 vCPUs (Intel Xeon).", "r²SCAN relaxation in a fixed cell, 5 runs (cell with vacuum): from 18 s (44 atoms, 12 k-points, 4 steps) to 1.8 min (40 atoms, 84 k-points, 7 steps) on 16 vCPUs (AMD EPYC), summing to 3.4 min.", "r²SCAN single point with band energies, 2 runs (cell with vacuum): 32 s (32 atoms, 28 k-points, bands at 37 k-points) and 48 s (44 atoms, 16 k-points, bands at 38 k-points) on 16 vCPUs (AMD EPYC).", "r²SCAN single point with band energies, 2 runs (4 atoms, bands at 1 k-point): 4 s (144 k-points) and 4 s (196 k-points) on 4 vCPUs (AMD EPYC).", "HSE06 single point (4 atoms, 144 k-points): 5 s on 16 vCPUs (Intel Xeon).", "HSE06 single point, 3 runs (cell with vacuum): from 65 s (24 atoms, 12 k-points) to 8.5 min (28 atoms, 28 k-points) on 16 vCPUs (AMD EPYC), summing to 11 min.", "Together these used 9.1 vCPU-hours.", "These runs were for 4 cuts of its faces together."]}}